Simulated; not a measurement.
{"formula": "Ag2GeTeS2", "space_group": "Imm2", "property": "point defect", "of": {"defect": "Al on Ge's site"}, "method": {"name": "r²SCAN+rVV10 supercell at one k-point, searched from several starting structures in PBEsol, corrected for its size, and set against HSE06's band edges", "program": "VASP 6.6.1, with our DFT code for the band edges and the permittivity, and pydefect 0.10.1 for the correction", "known_error": "Twenty-four acceptors' levels were 0.26 eV from measured ones on average, and mostly too deep; formation energies were 0.5 eV off for Schottky and Frenkel pairs, nearly all in halides, and a like calculation of neutral oxygen vacancies was 0.8 eV off."}, "notes": ["Only the nearest neighbours are listed, so longer bonds may be left out.", "The remaining notes are on the crystal's structure and ground state.", "r²SCAN+rVV10 puts Cu's and Ag's filled d levels too high, so such a compound's gap is typically 0.6 to 1.1 eV too narrow, and can close."], "caution": "Some of these results are doubtful; see the notes after them.", "structure": {"cell": {"a": 4.113, "b": 11.938, "c": 6.065}, "sites": [["Ag", "4d", 0, 0.3204, 0], ["Ge", "2a", 0, 0, 0.0779], ["Te", "2b", 0, 0.5, 0.3006], ["S", "4d", 0, 0.1577, 0.2643]], "relaxed_in": "r²SCAN+rVV10", "starting_structure": "a calculated one, made by putting other elements into a structure from the Materials Project or the Crystallography Open Database and relaxing it with the learned potential PET-OMat"}, "values": {"host_band_gap_eV": 0.98, "stable_charges": [0, -1], "transition_levels": [{"charges": "0/-1", "above_valence_band_eV": 0.03, "below_conduction_band_eV": 0.95, "kind": "shallow acceptor"}], "formation_energy_with_fermi_level_at_valence_band_top_eV": {"0": 1.32, "-1": 1.36}, "formation_energy_with_fermi_level_in_mid_gap_eV": 0.86, "growth_for_these_energies": {"favours_the_defect": "most", "chemical_potentials_from_elements_at_0_K_eV": {"Al": -2.44, "Ge": -0.16}, "in_equilibrium_with": ["the phases into which the crystal would decompose, in its place", "elemental Te", "solid Ag₂Te from the Materials Project", "solid GeS₂ from the Materials Project", "solid AgAlS₂ from the Materials Project"]}}, "ground_state": {"method": "r²SCAN+rVV10", "program": "our DFT code", "energy_above_hull_meV_per_atom": 37, "magnetic_order": "none"}, "notes_on_the_results": {"notes": ["Charges from +1 to −1 were calculated, in a supercell of 48 atoms whose images lie 10.2 Å apart. There, at one mean-value k-point, away from Γ, VASP relaxed ten defect structures with PBEsol, and then, with r²SCAN+rVV10, the best at each charge that the defect held. A relaxation stops, often at its first step in the second functional, once it is predicted to gain under 4 meV more in the first or 8 meV in the second, and that gain is counted. One that runs out of steps may have up to 50 meV left. The size correction (after Kumagai and Oba) uses a static permittivity of 9.9 to 12.3 by axis, from our DFT code's perturbation theory with r²SCAN. That functional gives this crystal a direct gap of only 0.42 eV, so the permittivity is a rough one, from a coarse k-mesh that avoids the points of high symmetry.", "Aligned by the mean electrostatic potential, HSE06's valence-band top lies 0.39 eV below r²SCAN+rVV10's, and its conduction-band bottom 0.20 eV above r²SCAN+rVV10's, whose gap is 0.39 eV with the supercell's settings. These values leave out spin–orbit coupling, which hardly changes the ground state's gap. Unless it is said below, a deep level stays put while those edges move, so its depth changes by that edge's shift.", "The level (0/−1) is shallow: no deeper state of its hole was found by a search that began in PBEsol, and a hydrogen-like model with a calculated band mass of 0.3 free-electron masses binds it by roughly 0.034 eV.", "At a charge of −1, it has 2 S at 2.19 Å and 2 Te at 2.68 Å, where Ge had 2 S at 2.20 Å and 2 Te at 2.66 Å.", "These energies put the crystal 37 meV per atom above its competing phases of other formulas, so it is taken as level with them, which narrows the chemical potentials' range or fixes them.", "With the Fermi level at the valence-band top, the formation energy is 2.59 eV at a charge of +1. By these runs that charge is never stable, and in a larger cell the defect may not keep it."]}, "run_times": {"this_property": ["Our DFT code, r²SCAN single point, 2 runs (6 atoms): 9 s (64 k-points) and 15 s (240 k-points) on 4 vCPUs (AMD EPYC).", "Our DFT code, r²SCAN single point with band energies, 2 runs (6 atoms, 144 k-points): 9 s (bands at 4 k-points) and 29 s (bands at 162 k-points) on 4 vCPUs (AMD EPYC).", "Our DFT code, HSE06 single point with band energies (6 atoms, 135 k-points, bands at 1 k-point): 70 s on 16 vCPUs (AMD EPYC).", "Our DFT code, HSE06 single point (6 atoms, 135 k-points): 60 s on 16 vCPUs (AMD EPYC).", "Our DFT code, r²SCAN single point with band energies (6 atoms, 135 k-points, bands at 4 k-points): 11 s on 4 vCPUs (Intel Xeon 6975P-C).", "Our DFT code, r²SCAN DFPT permittivity and Born charges with their ground state (6 atoms, 48 k-points): 1.7 min on 4 vCPUs (AMD EPYC).", "Our DFT code, r²SCAN DFPT Γ-point phonons with their ground state (6 atoms, 48 k-points): 5.9 min on 4 vCPUs (AMD EPYC 9R45).", "pydefect, finite-size charge corrections, 9 runs: 2 to 3 s each on 4 vCPUs (Intel Xeon), summing to 19 s.", "Its runs, timed or not, include those on the perfect crystal, and any on an element, but not those behind its hull of competing phases."]}}